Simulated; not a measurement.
{"formula": "RbTl2UBr6", "space_group": "R3", "property": "refractive index and optical absorption", "method": {"name": "r²SCAN+U by independent particles, moved to HSE06's gap, without excitons, local fields, phonons or spin–orbit coupling", "program": "dft", "known_error": "We have no test on magnets, and in our tests on 54 other crystals with direct gaps over 1.2 eV, it missed the refractive index measured below the gap by 3% on average."}, "notes": ["In a magnet one shift for all transitions is crude, and those within an ion's own shell, which colour many such crystals, are missing. With Tl and uranium, spin–orbit coupling could lower the edge by anything from almost nothing to about 1.2 eV, and no value from this spectrum is corrected for that. If p, d or f levels of Tl and uranium form a band edge, spin–orbit coupling mixes them, which can brighten a weak or forbidden transition, though not one that parity forbids. r²SCAN+U misplaces the f levels of uranium, so the transitions from or to them are unreliable.", "Spin–orbit coupling, which is left out, splits a partly filled f shell, and may change the gap and this spectrum markedly.", "The onsets share the error of HSE06's gap. We have no test on such magnets, and in our tests on four magnetic dioxides of actinides HSE06 missed the measured gap by 0.3 eV on average.", "Coordinates of k are in the reciprocal axes of the conventional cell.", "The remaining notes are on the crystal's structure and ground state.", "The ground state's moments on uranium are the spins alone, without the orbital moments that spin–orbit coupling brings. The real moments on uranium, and their order, may be quite different, or they may vanish.", "In our tests on UO₂, CeO₂ and CeF₃, the gap in r²SCAN+U was about 1 to 3 eV too narrow (against the measured gaps in Chen and Kaltsoyannis, J. Phys. Chem. C 126, 11426, 2022; Lukens et al., Chemical Science, 2023; and Itoh et al., Journal of Luminescence, 2009).", "With spin–orbit coupling a gap in r²SCAN+U is usually too narrow, so it needn't be nearer the real one than the gap without.", "r²SCAN+U can choose the wrong magnetic order, or give one to a crystal that really has none."], "caution": "The crystal's structure or ground state is in some doubt; see the notes after the results.", "structure": {"cell": {"a": 8.295, "c": 21.027}, "sites": [["Rb", "3a", 0, 0, 0], ["Tl", "3a", 0, 0, 0.2055], ["Tl", "3a", 0, 0, 0.7176], ["U", "3a", 0, 0, 0.5114], ["Br", "9b", -0.0032, 0.725, 0.6006], ["Br", "9b", 0.0563, 0.3463, 0.1056]], "relaxed_in": "r²SCAN+U (U = 1 eV on uranium)", "starting_structure": "a calculated one from the Alexandria database"}, "values": {"refractive_index_at_long_wavelengths": 1.83, "electronic_permittivity": 3.36, "refractive_index_at_589_nm": 1.9, "refractive_index_at_589_nm_by_polarisation": {"across c": 1.9, "along c": 1.88}, "birefringence_at_long_wavelengths": 0.019, "birefringence_at_589_nm": 0.021, "abbe_number": 16, "onset_of_direct_absorption_at_1_per_μm_eV": 3.09, "onset_above_band_gap_eV": 0.03, "onset_of_direct_absorption_at_10_per_μm_eV": 3.54, "direct_absorption_at_589_nm_per_μm": 0, "efficiency_of_an_ideal_solar_cell_0.5_μm_thick_by_direct_absorption_percent": 3.4}, "ground_state": {"method": "r²SCAN+U", "program": "dft", "energy_above_hull_meV_per_atom": 39, "magnetic_order": "ferromagnetic", "kind_of_order_is_decided_in_this_method": false}, "notes_on_the_results": {"notes": ["Every transition is moved up by 0.59 eV, which makes the least direct gap 3.09 eV, as in HSE06. The band gap in HSE06 is 3.06 eV, and without phonons nothing is absorbed between the two.", "The transition across r²SCAN+U's least direct gap, at the zone-boundary point k = (0.5, 0, 0.5), is weak: its Kane energy 2|p|²/m is 0.17 eV, as a mean over polarisations (0.12 across c and 0.26 along c). That is summed over the 3 transitions within about 0.03 eV of the lowest. The first transition at that point whose mean Kane energy is 1 eV or more lies 2.58 eV higher.", "The polarisations' onsets lie close together: their spread, from where one reaches 1 per μm to where all do, is 0.01 eV.", "Up to 10 eV, the mean ε₂, smoothed by 0.1 eV, has peaks of 0.84 at 3.5 eV, 6.4 at 6.3 eV and 3.9 at 9.1 eV.", "Sunlight (AM1.5G) offers 1.6 mA/cm² above the band gap of 3.06 eV, of which a film 500 nm thick on a mirror, with no reflection at its front, absorbs 1.3. With only the radiative loss of a perfect absorber with that gap, a film's efficiency would be 3.4%.", "The remaining notes are on the crystal's structure and ground state.", "The magnetic order is undecided, since the lowest states are too close to rank with confidence. The spins lie 8.3 Å or more apart and hardly couple, so they would be paramagnetic at all but the lowest temperatures.", "The gap depends on the order: in r²SCAN+U and on the same k-points, another state, with opposed spins and no net moment, has a gap that is 0.08 eV wider."]}, "run_times": {"this_property": ["HSE06 single point with band energies, 2 runs (10 atoms, 16 k-points, bands at 2 k-points, spin-polarised): 3.0 to 4.0 min each on 16 vCPUs (Intel Xeon).", "PBEsol+U single point, 3 runs (10 atoms, 9 k-points, spin-polarised): 8 to 72 s each on 4 vCPUs (Intel Xeon), summing to 1.9 min.", "PBEsol+U search for the lowest filling of the orbitals (10 atoms, 9 k-points, spin-polarised, light settings): 88 s on 4 vCPUs (Intel Xeon).", "r²SCAN+U single point with independent-particle optics, 2 runs (10 atoms, 128 k-points, spin-polarised): 62 s (1 k-point for the optics, 39 empty bands) and 6.2 min (82 empty bands, k·p interpolation between the k-points) on 16 vCPUs (Intel Xeon).", "Together these used 4.0 vCPU-hours."]}}